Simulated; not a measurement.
{"formula": "Sr2CoRuO6", "space_group": "C2/m", "property": "altermagnetism and spin splitting", "method": {"name": "r²SCAN+U (U = 2.3 eV on Co)", "program": "dft", "known_error": "Its classing of a given order agreed with a second analysis for all 137 antiferromagnets in our tests, so it is as sure as the calculated order and structure."}, "notes": ["These values belong to the calculated collinear order, which may well not be the real one, and another order would have others.", "In the calculated order, spins are opposed in all of the Co–Ru pairs at 3.78 Å and in none at 3.95 Å. The real crystal's pattern can be another.", "The remaining notes are on the crystal's structure and ground state.", "A non-collinear magnetic order, of which none was calculated, may be lower.", "r²SCAN+U can choose the wrong magnetic order, or give one to a crystal that really has none.", "With a U, an order of the d orbitals can distort a crystal far more than it really does."], "caution": "The crystal's structure or ground state is in some doubt; see the notes after the results.", "values": {"is_altermagnet": false, "largest_spin_moment_within_a_sphere_μB": 2.92}, "structure": {"cell": {"a": 7.563, "b": 8.01, "c": 5.456, "beta": 133.59}, "sites": [["Sr", "4g", 0, 0.2493, 0], ["Co", "2c", 0, 0, 0.5], ["Ru", "2d", 0, 0.5, 0.5], ["O", "4h", 0, 0.2575, 0.5], ["O", "4i", 0.2135, 0, 0.4365], ["O", "4i", 0.2884, 0, 0.0131]], "relaxed_in": "r²SCAN+U (U = 2.3 eV on Co)", "starting_structure": "a calculated one from the Materials Project"}, "ground_state": {"method": "r²SCAN+U", "program": "dft", "energy_above_hull_meV_per_atom": 0, "magnetic_order": "antiferromagnetic", "kind_of_order_is_decided_in_this_method": false}, "notes_on_the_results": {"notes": ["It isn't an altermagnet, since a translation takes one spin's atoms to the other's, which makes the two spins' bands the same at every k-point. None of the orders that were searched is one.", "The remaining notes are on the crystal's structure and ground state.", "The crystal's relaxation began in space group R-3 with 10 atoms in the primitive cell, and didn't keep that symmetry.", "The crystal has moments on Ru, which has no U, and in our tests on such compounds the gap in r²SCAN+U was typically a third of HSE06's.", "The ground state leaves out spin–orbit coupling, which is strong on Ru, and can change or remove the moments, and with them the order and any gap."]}}